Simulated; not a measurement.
{"property": "formation energy and charge levels of a defect in a 2D semiconductor or insulator", "host": "monolayer MoSe₂ (2H)", "formula": "MoSe2", "defect": "vanadium (V) on a site of Mo beside P on a site of Se", "symbol": "V_Mo–P_Se", "series": ["Atoms on a site of Mo, beside P on a site of Se, in monolayer MoSe₂, with what is put in changing", "Monolayers with V on the site of a cation beside P on the site of an anion, with the host changing"], "method": "Plane-wave PAW DFT in our DFT code, on a free-standing monolayer that repeats only in its plane, with no symmetry and no vibrations. r²SCAN+rVV10 made 91 rough relaxations in a cell of 48 sites at one k-point, from different sites, remade bonds, random moves and net spins, and from the lowest neutral shapes among 120 relaxations in a learned potential. The search had no starts from the learned potential PET-MAD. In 3,051 other cases its starts gave a neutral form over 0.1 eV (4% of a typical gap) below the other first starts' in 1.0%, and such a form of another defect in 2.4%. That test covered only neutral states. r²SCAN+rVV10 relaxed the lowest few at each charge in the main cell of 108 sites at Γ, and HSE06, which has no dispersion here, relaxed the lowest few of those, and each charge's shape at the next. r²SCAN+rVV10 also tried HSE06's lowest. rev-vdW-DF2 relaxed only r²SCAN+rVV10's lowest, or failing that HSE06's. Each of these three functionals has its own lattice, which is held. Forces were brought under 0.025 eV/Å. The charges from −2 to +2 were tried. The screened hybrid is a single point on HSE06's structure. It is r²SCAN with a share of exact exchange that follows the sheet's calculated screening, from 6% at short range to 100% at long range. Spin–orbit coupling is only in the values that name it, which are single points with any moment along the normal. Each listed charge's lowest state in the main cell was tested by our DFT code's search for lower electronic states. A charged cell is corrected to a lone defect by our own form of the dielectric-slab correction (after Komsa and others, Phys. Rev. X 4, 031044), with r²SCAN+rVV10's static polarisabilities and the far atoms' potentials.", "lab_check_and_known_error": "This kind missed its lab check for levels, sites and ionisation energies, and passed it for the type of doping. The levels were measured by tunnelling in Mo and W dichalcogenides on substrates, while these sheets are free, and are themselves uncertain by 0.1 to 0.35 eV. With spin–orbit shifts added, HSE06's one-electron levels missed 21 measured depths by 0.30 eV on average (14% of the gap, against a mark of 10%), mostly by being shallower, and ordered 87% of clearly different pairs rightly. Its charge transition levels missed 12 by 0.29 eV (15%), the screened hybrid's by 0.27 (14%), and both ordered only 55% rightly. HSE06 had the measured type of doping in 24 of 26 cases, and the site, shape or spin in 10 of 14, some of them measured on thicker crystals, and two hosts' ionisation energies missed by 3% on average. Before doubtful measurements were set aside those were 25 of 29, 10 of 15 and, for three hosts, 6%. No formation energy was checked against a measurement. In r²SCAN+rVV10, and mostly in Mo and W dichalcogenides, a cell about twice as large moved formation energies and levels by 0.02 eV on average (under 1% of the mean energy or gap), though a shallow carrier's can move by 0.2. In that functional VASP repeated 49 formation energies to 0.02 eV on average (0.7% of their mean size), and 99 levels to under 0.01 eV (0.3% of the gap). In 59 cases from across this kind, a search with three times the starts found an HSE06 state that was over 0.1 eV lower (4% of a typical gap) at 10 of 195 charges, by up to 0.85 eV, though at none in a Mo or W dichalcogenide.", "definitions": "A defect counts as named while its guests stay near their sites and no other atom leaves its own by most of a bond. Other defects of the same atoms, such as swaps, weren't searched in full. Charge transition levels are thermodynamic, between the lowest shapes and spins found at each charge, and include the weakly screened energy of charging a sheet in vacuum. Of the band gaps, only the screened hybrid's and G₀W₀'s have that energy too, so a level just beyond another method's edge (a negative depth) can be inside a free sheet's gap. The screened hybrid's depths can be a few tenths of an eV too large, as its gap is mostly wider than G₀W₀'s and lacks spin–orbit coupling. A substrate or a dielectric would narrow the gap, and make donors and acceptors shallower. A carrier spreads over the cell if its mean weight on the outer half of the atoms is over 60% of that on all. A charge that is only such a carrier isn't counted, and a method that doesn't hold a charge has no value for its levels. A defect that is positive at mid-gap acts as a donor, and one that is negative as an acceptor, while a neutral one may still be a deep trap. There two charges are given where a level lies within 0.1 eV, and a neutral defect's spread carrier counts as given up. The screening length is 2π times the in-plane polarisability. One-electron levels are Kohn–Sham eigenvalues above that method's valence band, aligned by the far atoms with no charge correction. They're among the ten bands on either side of the last filled one, less those that spread over the cell. Without spin or spin–orbit coupling each holds two electrons. HSE06's solid reservoirs have r²SCAN+rVV10's cells, which are scaled to its own minimum unless they hold layers, chains or molecules. In a limit that is rich in one of the host's elements, the monolayer sets the other's, and no further compound is considered. A method in which the monolayer is unstable against its elements has no such limits. Heights count from the bent sheet, and nearest atoms are in Å from the defect's middle, with z along the normal. Moments are Hirshfeld's. A small v is a vacancy.", "notes": ["HSE06 suits metals poorly, so its formation energies that rest on metallic vanadium are less sure, though the levels don't rest on that. In HSE06, r²SCAN+rVV10 and rev-vdW-DF2 that metal has a cohesion of about 3.5, 4.9 and 5.6 eV an atom.", "In HSE06 the level to the charge +2 lies well inside the valence band, and isn't listed."], "host_values": {"lattice_constants_Å": {"HSE06": [3.281], "r²SCAN+rVV10": [3.304], "rev-vdW-DF2": [3.304]}, "bonds_in_HSE06_Å": {"Mo–Se": [2.51]}, "band_gap_eV": {"HSE06": 1.98, "screened hybrid": 2.44, "r²SCAN+rVV10": 1.57, "rev-vdW-DF2": 1.49, "r²SCAN+rVV10 with spin–orbit coupling": 1.46, "G₀W₀ from r²SCAN, on HSE06's structure": 2.18}, "valence_band_from_the_vacuum_eV": {"HSE06": -5.72, "screened hybrid": -5.99, "r²SCAN+rVV10": -5.58, "rev-vdW-DF2": -5.53, "r²SCAN+rVV10 with spin–orbit coupling": -5.48}, "static_screening_length_in_r²SCAN+rVV10_Å": 49.5, "carriers_trapped_by_the_perfect_sheet": {"about": "In the same cells and methods, the sheet with no defect was searched for a pair of holes or of electrons that traps itself, from joined atoms and broken bonds, and in HSE06 for a single carrier, from a few distortions. A positive depth means that they are lower trapped than in the band, and a negative one that the state is metastable. No barrier to trapping was calculated, and none of this was checked against a measurement.", "states": [{"carriers": "an electron", "structure_in_HSE06": "No bond is made or broken. The largest moment is 0.53 μB, on Mo.", "transition": "(0/-1)", "below_the_conduction_band_eV": {"HSE06": -0.29, "screened hybrid": -0.07}}]}, "formation_energy_eV_per_formula_unit": {"HSE06": -2.31, "r²SCAN+rVV10": -2.05, "rev-vdW-DF2": -1.85}}, "formation_energy_when_neutral_eV": {"from non-magnetic bcc V, black P, bcc Mo and solid Se (P3_121)": {"HSE06": 1.59, "r²SCAN+rVV10": 1.59, "rev-vdW-DF2": 1.51}, "on the two limits": "They are lower bounds, since a guest's own compounds with the host's elements may form first, which can raise them by several eV.", "Mo-rich, with V from non-magnetic bcc V and P from black P": {"HSE06": 0.44, "r²SCAN+rVV10": 0.57, "rev-vdW-DF2": 0.59}, "Se-rich, with V from non-magnetic bcc V and P from black P": {"HSE06": -0.72, "r²SCAN+rVV10": -0.46, "rev-vdW-DF2": -0.34}}, "energy_to_part_it_into_its_two_neutral_defects_eV": {"HSE06": 0.14, "r²SCAN+rVV10": 0.09, "rev-vdW-DF2": 0.11}, "charge_with_the_Fermi_level_at_mid_gap": {"HSE06": "-1", "screened hybrid": "-1", "r²SCAN+rVV10": "-1", "rev-vdW-DF2": "-1"}, "charges_stable_within_the_gap": {"HSE06": [0, -1, -2], "screened hybrid": [1, 0, -1, -2]}, "charge_transition_levels": [{"transition": "(+1/0)", "from_the_vacuum_eV": {"HSE06": -5.81, "screened hybrid": -5.81, "r²SCAN+rVV10": -5.78, "rev-vdW-DF2": -5.76, "r²SCAN+rVV10 with spin–orbit coupling": -5.73}, "above_the_valence_band_eV": {"HSE06": -0.09, "screened hybrid": 0.17, "r²SCAN+rVV10": -0.2, "rev-vdW-DF2": -0.23, "r²SCAN+rVV10 with spin–orbit coupling": -0.25}, "below_the_conduction_band_eV": {"HSE06": 2.06, "screened hybrid": 2.26, "r²SCAN+rVV10": 1.77, "rev-vdW-DF2": 1.72, "r²SCAN+rVV10 with spin–orbit coupling": 1.71}}, {"transition": "(0/-1)", "from_the_vacuum_eV": {"HSE06": -4.93, "screened hybrid": -5.01, "r²SCAN+rVV10": -4.98, "rev-vdW-DF2": -4.96, "r²SCAN+rVV10 with spin–orbit coupling": -4.98}, "above_the_valence_band_eV": {"HSE06": 0.79, "screened hybrid": 0.98, "r²SCAN+rVV10": 0.6, "rev-vdW-DF2": 0.57, "r²SCAN+rVV10 with spin–orbit coupling": 0.5}, "below_the_conduction_band_eV": {"HSE06": 1.19, "screened hybrid": 1.46, "r²SCAN+rVV10": 0.97, "rev-vdW-DF2": 0.92, "r²SCAN+rVV10 with spin–orbit coupling": 0.96}}, {"transition": "(-1/-2)", "from_the_vacuum_eV": {"HSE06": -4.02, "screened hybrid": -4.04, "r²SCAN+rVV10": -4.03, "rev-vdW-DF2": -4.08, "r²SCAN+rVV10 with spin–orbit coupling": -4.02}, "above_the_valence_band_eV": {"HSE06": 1.7, "screened hybrid": 1.95, "r²SCAN+rVV10": 1.55, "rev-vdW-DF2": 1.46, "r²SCAN+rVV10 with spin–orbit coupling": 1.46}, "below_the_conduction_band_eV": {"HSE06": 0.27, "screened hybrid": 0.49, "r²SCAN+rVV10": 0.02, "rev-vdW-DF2": 0.04, "r²SCAN+rVV10 with spin–orbit coupling": 0.0}}], "agreement_of_the_methods": "HSE06, r²SCAN+rVV10 and rev-vdW-DF2 agree on the sign of the formation energy from the elements, and span 0.08 eV, or 5% of the largest. HSE06, screened hybrid, r²SCAN+rVV10 and rev-vdW-DF2 agree on its charge at mid-gap. From the vacuum, the 4 functionals' (+1/0) levels span 0.05 eV, or 3% of HSE06's gap. From the vacuum, the 4 functionals' (0/-1) levels span 0.08 eV, or 4% of HSE06's gap. From the vacuum, the 4 functionals' (-1/-2) levels span 0.06 eV, or 3% of HSE06's gap.", "states": [{"charge": 1, "method": "HSE06", "net_spin_μB": 1, "structure": "One V lies 0.26 Å sideways from a site of Mo, with 1 P at 2.26 Å, 5 Se at 2.41 (×2), 2.46 (×2) and 2.56 Å and 5 Mo at 3.06, 3.12, 3.22, 3.36 and 3.65 Å. One P lies 0.77 Å inwards and 0.09 Å sideways from a site of Se, with 1 V at 2.26 Å, 2 Mo at 2.33 Å and 1 Se at 2.38 Å. The two sites are 2.52 Å apart. The V and the P are 2.26 Å apart.", "largest_moments_μB": ["V 0.51", "Mo 0.28", "Mo 0.20", "Mo -0.06"], "Bader_charges_e": ["V +1.27", "P -0.35"], "one_electron_levels_in_the_gap_eV": {"HSE06": ["1.28: up, empty, 32% on P, 28% on Mo, 27% on Se, 13% on V", "1.44: up, empty, 41% on Mo, 33% on V, 23% on Se", "1.67: up, empty, 50% on Mo, 26% on V, 23% on Se", "1.80: up, empty, 67% on Mo, 29% on Se", "1.97: up, empty, 54% on Mo, 31% on Se, 13% on V", "0.46: down, empty, 58% on Mo, 29% on Se, 10% on V", "1.36: down, empty, 33% on P, 28% on Se, 27% on Mo, 12% on V", "1.81: down, empty, 76% on Mo, 22% on Se", "1.90: down, empty, 63% on Mo, 23% on Se, 13% on V", "1.97: down, empty, 56% on Mo, 35% on Se, 8% on V"], "r²SCAN+rVV10 with spin–orbit coupling": ["0.07: empty", "0.82 (×2): empty", "1.24: empty", "1.28: empty", "1.36 (×2): empty"]}, "charge_correction_eV": 0.73, "nearest_atoms": ["V 0.02 -1.03 -0.05", "P -0.02 1.03 0.87", "Mo 1.79 2.16 -0.06", "Mo -1.83 2.19 -0.06", "Se -0.03 1.07 -1.51", "Se 1.59 -1.74 1.64", "Se 1.62 -1.77 -1.70", "Se -1.68 -1.77 -1.67", "Se -1.66 -1.74 1.60", "Mo 1.62 -3.64 -0.01", "Mo -1.68 -3.66 -0.01", "Mo 3.23 -0.75 -0.02", "Se -3.33 1.11 1.64", "Mo -3.33 -0.78 -0.02", "Se -1.68 3.98 1.65", "Se 3.28 1.12 1.65", "Se 1.63 3.98 1.64"], "next_states_found": [{"higher_by_eV": {"HSE06": 0.09}, "net_spin_μB": 3, "structure": "One V lies on a site of Mo, with 1 P at 2.38 Å, 5 Se at 2.49 (×3) and 2.50 (×2) Å and 6 Mo at 3.26 (×2), 3.32 (×2) and 3.36 (×2) Å. One P lies 0.19 Å inwards from a site of Se, with 1 V at 2.38 Å and 2 Mo at 2.40 Å. The two sites are 2.51 Å apart. The V and the P are 2.37 Å apart."}, {"higher_by_eV": {"HSE06": 0.12}, "net_spin_μB": 1, "structure": "One V lies on a site of Mo, with 1 P at 2.32 Å, 5 Se at 2.49 (×4) and 2.50 Å and 6 Mo at 3.31 (×4) and 3.33 (×2) Å. One P lies 0.35 Å inwards from a site of Se, with 1 V at 2.32 Å and 2 Mo at 2.33 Å. The two sites are 2.52 Å apart. The V and the P are 2.31 Å apart. Its moments are opposed (a broken-symmetry state), so this isn't a true gap between multiplets."}]}, {"charge": 0, "method": "HSE06", "net_spin_μB": 0, "structure": "One V lies 0.24 Å sideways from a site of Mo, with 1 P at 2.24 Å, 5 Se at 2.43 (×4) and 2.54 Å and 6 Mo at 3.11 (×2), 3.28 (×2) and 3.65 (×2) Å. One P lies 0.76 Å inwards and 0.10 Å sideways from a site of Se, with 1 V at 2.24 Å, 2 Mo at 2.32 Å and 1 Se at 2.40 Å. The two sites are 2.52 Å apart. The V and the P are 2.24 Å apart.", "Bader_charges_e": ["V +1.27", "P -0.36"], "one_electron_levels_in_the_gap_eV": {"HSE06": ["0.08: filled, 67% on Mo, 25% on Se, 6% on V", "1.42: empty, 33% on P, 28% on Se, 27% on Mo, 11% on V", "1.90: empty, 61% on Mo, 20% on Se, 19% on V"], "r²SCAN+rVV10 with spin–orbit coupling": ["0.85 (×2): empty", "1.39 (×2): empty"]}, "nearest_atoms": ["V 0.00 -1.02 -0.05", "P 0.00 1.02 0.87", "Mo -1.80 2.15 -0.06", "Mo 1.80 2.15 -0.06", "Se 0.00 1.05 -1.52", "Se 1.64 -1.77 -1.68", "Se -1.64 -1.77 -1.68", "Se 1.62 -1.74 1.61", "Se -1.62 -1.74 1.61", "Mo 1.67 -3.64 -0.01", "Mo -1.67 -3.64 -0.01", "Mo 3.27 -0.75 -0.02", "Mo -3.27 -0.75 -0.02", "Se -1.65 3.97 1.64", "Se 1.65 3.97 1.64", "Se 3.30 1.12 1.65", "Se -3.30 1.12 1.65"], "next_states_found": [{"higher_by_eV": {"HSE06": 0.07}, "net_spin_μB": 2, "structure": "One V lies on a site of Mo, with 1 P at 2.38 Å, 5 Se at 2.47 and 2.49 (×4) Å and 6 Mo at 3.21 (×2), 3.31 (×2) and 3.36 (×2) Å. One P lies 0.18 Å inwards from a site of Se, with 1 V at 2.38 Å and 2 Mo at 2.38 Å. The two sites are 2.52 Å apart. The V and the P are 2.37 Å apart."}, {"higher_by_eV": {"HSE06": 0.16}, "net_spin_μB": 0, "structure": "One V lies 0.07 Å sideways from a site of Mo, with 1 P at 2.38 Å, 5 Se at 2.46 and 2.49 (×4) Å and 6 Mo at 3.19 (×2), 3.31 (×2) and 3.39 (×2) Å. One P lies 0.17 Å inwards from a site of Se, with 1 V at 2.38 Å and 2 Mo at 2.39 Å. The two sites are 2.52 Å apart. The V and the P are 2.39 Å apart. Its moments are opposed (a broken-symmetry state), so this isn't a true gap between multiplets."}]}, {"charge": -1, "method": "HSE06", "net_spin_μB": 1, "structure": "One V lies on a site of Mo, with 1 P at 2.43 Å, 5 Se at 2.46 (×4) and 2.48 Å and 6 Mo at 3.27 (×2) and 3.29 (×4) Å. One P lies 0.19 Å inwards from a site of Se, with 2 Mo at 2.38 Å and 1 V at 2.43 Å. The two sites are 2.52 Å apart. The V and the P are 2.42 Å apart.", "largest_moments_μB": ["V 0.86", "P 0.17", "Mo 0.10", "Mo 0.10", "Mo -0.07", "Mo -0.07"], "Bader_charges_e": ["V +1.29", "P -0.54"], "one_electron_levels_in_the_gap_eV": {"HSE06": ["0.10: up, filled, 65% on Mo, 23% on Se, 9% on V", "0.19 (×2): down, filled, 63% on Mo, 26% on Se, 8% on V", "1.00: down, empty, 42% on Mo, 23% on Se, 20% on P, 15% on V"], "r²SCAN+rVV10 with spin–orbit coupling": ["0.04 (×2): filled", "0.12: filled", "0.18: filled", "0.57: empty"]}, "charge_correction_eV": 0.74, "nearest_atoms": ["V 0.00 -0.95 -0.06", "P 0.00 0.95 1.44", "Mo -1.61 1.90 -0.03", "Mo 1.61 1.90 -0.03", "Se -1.59 -1.86 1.59", "Se 1.59 -1.86 1.59", "Se 1.63 -1.89 -1.65", "Se -1.63 -1.89 -1.65", "Se 0.00 0.92 -1.69", "Se 3.24 0.94 1.64", "Se -3.24 0.94 1.64", "Se -1.63 3.78 1.63", "Se 1.62 3.78 1.63", "Mo 1.64 -3.80 -0.02", "Mo -1.64 -3.80 -0.02", "Mo 3.30 -0.94 -0.01", "Mo -3.30 -0.94 -0.01"]}, {"charge": -2, "method": "HSE06", "net_spin_μB": 0, "structure": "One V lies on a site of Mo, with 1 P at 2.37 Å, 5 Se at 2.46 (×3) and 2.47 (×2) Å and 6 Mo at 3.22 (×2), 3.29 (×2) and 3.32 (×2) Å. One P lies 0.14 Å inwards and 0.05 Å sideways from a site of Se, with 1 V at 2.37 Å and 2 Mo at 2.43 Å. The two sites are 2.52 Å apart. The V and the P are 2.37 Å apart.", "Bader_charges_e": ["V +1.29", "P -0.60"], "one_electron_levels_in_the_gap_eV": {"HSE06": ["0.28: filled, 63% on Mo, 26% on Se, 10% on V", "0.33: filled, 55% on Mo, 26% on Se, 10% on V, 8% on P", "0.39: filled, 39% on Mo, 22% on Se, 20% on V, 18% on P"], "r²SCAN+rVV10 with spin–orbit coupling": ["0.17 (×2): filled", "0.30 (×2): filled", "0.40 (×2): filled"]}, "charge_correction_eV": 2.95, "nearest_atoms": ["V 0.00 -0.90 -0.06", "P 0.00 0.90 1.48", "Se 1.58 -1.84 1.58", "Se -1.58 -1.84 1.58", "Mo -1.62 1.88 -0.05", "Mo 1.62 1.89 -0.05", "Se 0.00 0.92 -1.71", "Se -1.62 -1.88 -1.65", "Se 1.62 -1.88 -1.65", "Se -1.62 3.75 1.62", "Se 3.24 0.95 1.62", "Se 1.62 3.75 1.62", "Se -3.24 0.95 1.62", "Mo 1.64 -3.79 -0.02", "Mo -1.64 -3.79 -0.01", "Mo 3.29 -0.95 -0.03", "Mo -3.29 -0.94 -0.02"]}], "lowest_neutral_shapes_of_the_search": [{"method": "r²SCAN+rVV10, roughly, in the small cell", "above_the_lowest_eV": 0.0, "net_spin_μB": 0, "structure": "One V lies 0.22 Å sideways from a site of Mo, with 1 P at 2.25 Å, 5 Se at 2.45 (×4) and 2.55 Å and 6 Mo at 3.15 (×2), 3.30 (×2) and 3.64 (×2) Å. One P lies 0.74 Å inwards and 0.09 Å sideways from a site of Se, with 1 V at 2.25 Å, 2 Mo at 2.33 Å and 1 Se at 2.45 Å. The two sites are 2.53 Å apart. The V and the P are 2.25 Å apart."}, {"method": "r²SCAN+rVV10, roughly, in the small cell", "above_the_lowest_eV": 0.04, "net_spin_μB": 0, "structure": "One V lies 0.06 Å sideways from a site of Mo, with 1 P at 2.29 Å, 5 Se at 2.47 (×2), 2.49 (×2) and 2.54 Å and 6 Mo at 3.25, 3.29 (×2), 3.35, 3.38 and 3.42 Å. One P lies 0.41 Å inwards and 0.05 Å sideways from a site of Se, with 1 V at 2.29 Å and 2 Mo at 2.34 Å. The two sites are 2.53 Å apart. The V and the P are 2.29 Å apart."}, {"method": "r²SCAN+rVV10, roughly, in the small cell", "above_the_lowest_eV": 0.05, "net_spin_μB": 2, "structure": "One V lies on a site of Mo, with 1 P at 2.37 Å, 5 Se at 2.49 (×2) and 2.50 (×3) Å and 6 Mo at 3.24 (×2), 3.33 (×2) and 3.37 (×2) Å. One P lies 0.20 Å inwards from a site of Se, with 1 V at 2.37 Å and 2 Mo at 2.39 Å. The two sites are 2.52 Å apart. The V and the P are 2.36 Å apart."}, {"method": "r²SCAN+rVV10, roughly, in the small cell", "above_the_lowest_eV": 1.11, "net_spin_μB": 4, "structure": "One V lies 0.22 Å sideways from a site of Mo, with 1 P at 2.41 Å, 5 Se at 2.45 (×2), 2.50 (×2) and 2.55 Å and 5 Mo at 3.11, 3.18, 3.26, 3.46 and 3.53 Å. One P lies 0.45 Å inwards and 0.06 Å sideways from a site of Se, with 2 Mo at 2.41 Å and 1 V at 2.41 Å. The two sites are 2.52 Å apart. The V and the P are 2.41 Å apart."}], "run_times": ["r²SCAN+rVV10 single point in our DFT code (48 atoms): 16 s on 4 vCPUs (AMD EPYC).", "r²SCAN+rVV10 rough relaxations of the search, up to eight in turn, in our DFT code, 20 runs (48 atoms): 86 to 1,756 s each on 4 vCPUs (AMD EPYC 9755).", "relaxations with a learned potential, and not DFT (48 atoms): 7 s on one shared H100.", "r²SCAN+rVV10 single point in our DFT code, 7 runs (108 atoms): 37 to 259 s each on 16 vCPUs (AMD EPYC, AMD EPYC 9755).", "r²SCAN+rVV10 relaxation in our DFT code, 14 runs (108 atoms): 112 to 1,219 s each on 16 vCPUs (AMD EPYC 9755, Intel Xeon 6975P-C).", "HSE06 single point in our DFT code (108 atoms): 18 s on one H200.", "HSE06 relaxation in our DFT code, 11 runs (108 atoms): 14 to 42 s each on one H100.", "HSE06 search for a lower electronic state in our DFT code, 7 runs (108 atoms): 52 to 114 s each on one H100.", "r²SCAN+rVV10 search for a lower electronic state in our DFT code, 7 runs (108 atoms): 554 to 1,576 s each on 16 vCPUs (AMD EPYC 9755).", "screened hybrid single point in our DFT code (108 atoms): 23 s on one H200.", "screened hybrid single point with a search for a lower electronic state in our DFT code, 5 runs (108 atoms): 44 to 134 s each on one H100.", "rev-vdW-DF2 single point in our DFT code (108 atoms): 30 s on 16 vCPUs (AMD EPYC).", "rev-vdW-DF2 relaxation with a search for a lower electronic state in our DFT code, 5 runs (108 atoms): 137 to 706 s each on 16 vCPUs (AMD EPYC 9755).", "r²SCAN+rVV10 spin–orbit single point in our DFT code (108 atoms): 14 s on one H200.", "r²SCAN+rVV10 spin–orbit single point with a search for a lower electronic state in our DFT code, 5 runs (108 atoms): 21 to 49 s each on one H100."]}